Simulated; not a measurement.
{"formula": "Ca3AlO", "space_group": "Pm-3m", "property": "vacancy", "of": {"defect": "O vacancy", "charge": 0}, "method": {"name": "r²SCAN supercell, relaxed in a fixed cell", "program": "dft", "known_error": "In 25 pure metals the vacancy's energy was 0.3 eV from the measured one on average and up to 1.1 eV off, and O's in twelve oxides 0.8 eV and up to 1.9; no alloy or metallic compound was checked, and of magnetic compounds only two oxides, whose O vacancies were 0.3 and 0.9 eV too high."}, "notes": ["It is in a ferromagnetic supercell of 50 atoms that repeats every 10.8 Å.", "In the compound the chemical potential of O is at most its element's, and wherever it is lower, the vacancy costs less by as much.", "The remaining notes are on the crystal's structure and ground state.", "r²SCAN can give a metal moments that are too large, or that the real one lacks, and can choose the wrong order."], "caution": "Some of these results are doubtful; see the notes after them.", "structure": {"cell": {"a": 4.822}, "sites": [["Ca", "3c", 0, 0.5, 0.5], ["Al", "1a", 0, 0, 0], ["O", "1b", 0.5, 0.5, 0.5]], "relaxed_in": "r²SCAN", "starting_structure": "a calculated one, made by putting other elements into a structure from the Materials Project or the Crystallography Open Database and relaxing it with the learned potential PET-OMat"}, "values": {"formation_energy_with_its_atom_put_in_its_element_eV": 6.64, "the_same_with_no_atom_moved_eV": 7.08, "element_as": "O₂ molecules", "change_of_net_moment_muB": 1.0}, "ground_state": {"method": "r²SCAN", "program": "dft", "energy_above_hull_meV_per_atom": 13, "magnetic_order": "ferromagnetic", "kind_of_order_is_decided_in_this_method": false}, "notes_on_the_results": {"notes": ["Those differ slightly, which adds to the error of any difference between the runs, and can by itself fail a check.", "Relaxing moves the nearest atoms: 6 Ca by 0.13 Å outwards.", "A learned potential (PET-OMat) gave DFT its first guess, and found no other low minimum by pushing the atoms around this vacancy.", "The remaining notes are on the crystal's structure and ground state.", "The magnetic order is undecided, since a rougher run with opposed spins, which are slight within the atomic spheres, ended near or below parallel spins and wasn't followed up."]}, "run_times": {"this_property": ["The learned potential PET-OMat, relaxations of a supercell with a vacancy (49 atoms, 1 defect position): 26 s on 16 vCPUs (Intel Xeon).", "r²SCAN relaxation in a fixed cell, 2 runs (18 k-points, spin-polarised, 4 steps): 2.0 min (50 atoms) and 2.7 min (49 atoms) on 16 vCPUs.", "r²SCAN single point, 2 runs (spin-polarised): 78 s (5 atoms, 1,500 k-points) and 22 min (49 atoms, 150 k-points) on 16 vCPUs (Intel Xeon).", "r²SCAN single point (5 atoms, 180 k-points, spin-polarised): 32 s on 4 vCPUs (Intel Xeon).", "r²SCAN single point (49 atoms, 18 k-points, spin-polarised): 94 min on 16 vCPUs (Intel Xeon).", "Together these used 33 vCPU-hours.", "Its runs, timed or not, include those on the perfect crystal, but not any shared ones behind its element's energy."]}}